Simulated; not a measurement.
{"formula": "Ca8InGa2", "space_group": "Immm", "property": "Bader charges", "method": {"name": "r²SCAN, with Bader's analysis of the density", "program": "our DFT code", "known_error": "In our tests on over 100 crystals, our DFT code's and VASP's mean charges of an element differed by 0.01 e in the median, and by about 0.3 e at most, in perchlorates, where our DFT code's match a calculation with all the electrons."}, "notes": ["Sites are numbered by element in the order of the structure's list, and are given only where an element's atoms differ by 0.05 e or more.", "A Bader charge is not an oxidation state: in a salt it's usually smaller, and in an alloy it also counts how the atoms share the space.", "Our own script averages the atoms' charges, and gives any maximum of the density on a bond between two like atoms of a non-metal or metalloid to those atoms.", "Electrons between the atoms, as in an electride, count as an atom's unless the density has a maximum there."], "caution": "The crystal's structure or ground state is in some doubt; see the notes after the results.", "values": {"mean_charges_e": {"Ca": 1.16, "In": -3.09, "Ga": -3.11}, "charges_of_unlike_sites_e": {"Ca1": 1.13, "Ca2": 1.1, "Ca3": 1.22}, "mean_basin_volumes_Å3": {"Ca": 18.8, "In": 66.8, "Ga": 61.5}}, "structure": {"cell": {"a": 5.205, "b": 8.234, "c": 15.864}, "sites": [["Ca", "4g", 0, 0.3024, 0], ["Ca", "4i", 0, 0, 0.1503], ["Ca", "8l", 0, 0.2181, 0.3395], ["In", "2b", 0, 0.5, 0.5], ["Ga", "4j", 0.5, 0, 0.3121]], "relaxed_in": "r²SCAN", "starting_structure": "a calculated one from the Alexandria database"}, "ground_state": {"method": "r²SCAN", "program": "our DFT code", "energy_above_hull_meV_per_atom": 71, "magnetic_order": "ferromagnetic", "kind_of_order_is_decided_in_this_method": false}, "notes_on_the_results": {"notes": ["The remaining notes are on the crystal's structure and ground state.", "Another structure of this formula, one from Alexandria in space group C2/m, lies 62 meV per atom below the crystal.", "The magnetic order is undecided, since the lowest states are too close to rank with confidence. DFT often gives a metal weak moments that the real one lacks, so this one's may not be real."]}, "run_times": {"this_property": ["Our DFT code, r²SCAN single point with Bader charges (11 atoms, 300 k-points, spin-polarised): 42 s on 16 vCPUs (Intel Xeon)."]}}